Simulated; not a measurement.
{"formula": "V8Os", "space_group": "I4/mmm", "property": "Bader charges", "method": {"name": "r²SCAN, with Bader's analysis of the density", "program": "our DFT code", "known_error": "In our tests on over 100 crystals, our DFT code's and VASP's mean charges of an element differed by 0.01 e in the median, and by about 0.3 e at most, in perchlorates, where our DFT code's match a calculation with all the electrons."}, "notes": ["Sites are numbered by element in the order of the structure's list, and are given only where an element's atoms differ by 0.05 e or more.", "A Bader charge is not an oxidation state: in a salt it's usually smaller, and in an alloy it also counts how the atoms share the space.", "Our own script averages the atoms' charges, and gives any maximum of the density on a bond between two like atoms of a non-metal or metalloid to those atoms.", "Electrons between the atoms, as in an electride, count as an atom's unless the density has a maximum there.", "The values leave out spin–orbit coupling."], "structure": {"cell": {"a": 8.971, "c": 2.965}, "sites": [["V", "8h", 0.3327, 0.3327, 0], ["V", "8i", 0.3355, 0, 0], ["Os", "2a", 0, 0, 0]], "relaxed_in": "r²SCAN", "starting_structure": "a calculated one from the Open Quantum Materials Database"}, "values": {"mean_charges_e": {"V": 0.23, "Os": -1.84}, "charges_of_unlike_sites_e": {"V1": 0.32, "V2": 0.14}, "mean_basin_volumes_Å3": {"V": 12.3, "Os": 20.8}}, "ground_state": {"method": "r²SCAN", "program": "our DFT code", "energy_above_hull_meV_per_atom": 13, "magnetic_order": "none"}, "run_times": {"this_property": ["Our DFT code, r²SCAN single point with Bader charges (9 atoms, 768 k-points): 18 s on 4 vCPUs (AMD EPYC)."]}}